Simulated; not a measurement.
{"formula": "Sr2Rh3PdAs4", "space_group": "P-4m2", "property": "optical response and colour of a metal", "method": {"name": "r²SCAN", "program": "dft", "known_error": "In our tests on 21 metals, its reflectance near 633 nm missed the measured one by 4 percentage points in the median, but by 19 to 28 in copper, TiN and AuAl₂, and in an earlier test by 38 in VN."}, "notes": ["The spectrum is that of independent particles, without local fields or spin–orbit coupling. The free electrons' damping isn't calculated, but taken as 0.1 eV. The transitions between bands are smeared by 0.1 eV, and their lifetimes, which would smooth peaks and dips, are left out.", "A reflectance is a flat surface's at normal incidence, and the colour is that of its mirror reflection in daylight. They and ε are means over polarisations. The film is free-standing and has that mean ε, and the sunlight is AM1.5G. The sphere is far smaller than the wavelength, and a value for a range is a mean over photon energy.", "The lowest plasmon is taken as the first energy at which ε₁ rises through zero with an ε₂ under 2, or under 5 if that zero is sharp. The strongest peak of energy loss can lie far higher. Over 8 eV ε₁ often grazes zero, so the plasmon can be many eV wide, and another zero could have counted. Its energy hasn't been tested against measurement."], "values": {"unscreened_plasma_energy_of_free_electrons_eV": 4.18, "least_unscreened_plasma_energy_over_polarisations_eV": 2.86, "polarisation_of_plasmon_and_onset": "across c", "lowest_plasmon_eV": 15.8, "interband_onset_eV": null, "reflectance_percent": {"450 nm": 37, "550 nm": 47, "633 nm": 50, "650 nm": 53}, "permittivity_at_633_nm": {"ε1": -4.1, "ε2": 8.6}, "interband_ε2": {"0.5 eV": 62, "0.75 eV": 42, "1 eV": 28, "1.25 eV": 26, "1.5 eV": 17, "2 eV": 8.4, "3 eV": 5.9, "5 eV": 7.3}, "plasmonic_quality_−ε1/ε2_at_633_nm": 0.48, "colour_CIELAB": {"L*": 74, "a*": -2, "b*": 10, "C*": 11}, "sunlight_absorbed_by_an_opaque_piece_percent": 41, "daylight_through_a_10_nm_film_percent": 44, "width_of_hyperbolic_range_eV": 0.0, "absorption_of_a_small_sphere_in_water_um2_per_um3": {"400 to 700 nm": 30, "700 to 1350 nm": 6.6}, "mean_interband_ε2_from_800_to_2500_nm": 33}, "structure": {"cell": {"a": 4.411, "c": 9.808}, "sites": [["Sr", "2g", 0, 0.5, 0.2557], ["Rh", "1a", 0, 0, 0], ["Rh", "2g", 0, 0.5, 0.6143], ["Pd", "1b", 0.5, 0.5, 0], ["As", "1c", 0.5, 0.5, 0.5], ["As", "1d", 0, 0, 0.5], ["As", "2g", 0, 0.5, 0.8683]], "relaxed_in": "r²SCAN", "starting_structure": "a calculated one from the Alexandria database"}, "ground_state": {"method": "r²SCAN", "program": "dft", "energy_above_hull_meV_per_atom": 47, "magnetic_order": "none"}, "notes_on_the_results": {"notes": ["The free electrons' plasma energy is 4.18 eV (4.7 across c and 2.9 along c). The plasmon is given for light polarised across c, where the crystal conducts best. That polarisation's ε₁ first rises through zero at 2.58 eV, but with an ε₂ of 7.0 that is too damped to count as a plasmon. The lowest zero that is sharp, or has little loss, is the plasmon at 15.80 eV.", "Up to 8 eV, the mean ε₂ of the transitions between bands has a local peak of 7.5 at 5.9 eV. For light polarised across c, the ε₂ of the transitions between bands is already over 1 at 0.3 eV, the lowest energy that is looked at, so no onset is given. A clear window, in which it stays under 1 just above the plasmon, is looked for only where the plasmon lies under 5 eV.", "At 633 nm, by axis, ε is −1.3 + 7.5i across c and −9.7 + 11i along c. Depending on the polarisation, it reflects 42% across c and 67% along c, a contrast of 25 points.", "Between 0.5 and 5 eV, a small sphere of it in water absorbs with its most prominent peak at 2.82 eV, where its cross-section for each volume is 39 μm² per μm³ and ε is −2.6 + 4.7i for the polarisation that absorbs most. The sphere's plasmon needs ε₁ near −3.5 and a small ε₂.", "From 2.58 eV to 3.25 eV, ε₁ is negative for one polarisation and positive for another, and that is the widest of several such stretches. But to count as hyperbolic it has to be larger in size than ε₂ in both, and no such range is 0.05 eV wide. Within that stretch it comes nearest at 2.95 eV, where ε is 2.5 + 6.7i across c and −1.6 + 4.4i along c."]}, "run_times": {"this_property": ["r²SCAN single point with independent-particle optics (10 atoms, 294 k-points, 147-point k-mesh for the optics, 164 bands, k·p interpolation between the k-points): 2.2 min on 4 vCPUs (AMD EPYC)."]}}